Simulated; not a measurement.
{"formula": "Rb2ThF6", "space_group": "P-62m", "property": "point defect", "of": {"defect": "Y on Th's site"}, "method": {"name": "HSE06 supercell at one k-point, with the atoms held where r²SCAN left them after a search in PBEsol, and corrected for its size", "program": "VASP 6.6.1, with our DFT code for the band gap and the permittivities, and pydefect 0.10.1 for the correction", "known_error": "Only two deep acceptors' levels were checked, which were 0.06 and 0.13 eV deeper than measured; it binds localised holes less deeply than our study in r²SCAN, by up to 2 eV in the widest gaps."}, "notes": ["Charges from +1 to −1 were calculated, in a supercell of 54 atoms whose images lie 10.3 Å apart. There, at one mean-value k-point, away from Γ, VASP relaxed eleven defect structures with PBEsol, and then, with r²SCAN, the best at each charge that the defect held. A relaxation stops, often at its first step in the second functional, once it is predicted to gain under 4 meV more in the first or 8 meV in the second, and that gain is counted. One that runs out of steps may have up to 50 meV left. The size correction (after Kumagai and Oba) uses a static permittivity of 5.9 to 11.5 by axis.", "Only the nearest neighbours are listed, so longer bonds may be left out.", "The remaining notes are on the crystal's structure and ground state.", "The gap of a halide in r²SCAN is typically 25 to 35% too narrow, by our tests."], "caution": "Some of these results are doubtful; see the notes after them.", "structure": {"cell": {"a": 6.854, "c": 3.837}, "sites": [["Rb", "2c", "1/3", "2/3", 0], ["Th", "1b", 0, 0, 0.5], ["F", "3f", 0.2201, 0, 0], ["F", "3g", 0.6657, 0, 0.5]], "relaxed_in": "r²SCAN", "starting_structure": "a measured one from the Crystallography Open Database"}, "values": {"host_band_gap_eV": 8.72, "stable_charges": [0, -1], "further_charges_may_be_stable": true, "transition_levels": [{"charges": "0/-1", "above_valence_band_eV": 1.61, "below_conduction_band_eV": 7.11}]}, "ground_state": {"method": "r²SCAN", "program": "our DFT code", "energy_above_hull_meV_per_atom": 0, "magnetic_order": "none"}, "notes_on_the_results": {"notes": ["VASP then ran HSE06 on two of the defect's structures and on the perfect cell, with the atoms held. Those are the states that were stable in r²SCAN or might become so, and the hybrid hasn't tested any other charge. The valence-band top is the perfect cell's highest level, moved by r²SCAN's step from its k-point to the true top, and the gap of 8.7 eV is HSE06's by our DFT code. These values leave out spin–orbit coupling, which narrows the ground state's gap by 0.04 eV.", "As the Fermi level rises through the gap, the defect's charge goes from 0 to −1. (0/−1) lies 1.61 eV above the valence-band top and 7.11 eV below the conduction-band bottom. No positive state was found to be stable in the gap (but no starting structure put a second hole into the first one's distortion).", "Counting from the valence-band top, the study from r²SCAN's energies, in the same gap, has (0/−1) at 2.93 eV. That study's energy at a charge of 0 isn't plain r²SCAN's, whose self-interaction tends to spread a carrier. The trapped hole's energy is taken from its orbital, as calculated in the same structure without that carrier.", "At a charge of −1, it has 9 F at 2.22 to 2.46 Å, where Th had 9 F at 2.29 to 2.44 Å. At a charge of 0, with one unpaired electron and 97% of the atoms' spin on two F, it has 9 F at 2.18 to 2.51 Å, where Th had 9 F at 2.29 to 2.44 Å, and lies 0.3 Å off the site.", "With self-interaction taken out, the study in r²SCAN traps a hole 2.93 eV from the valence-band top, at a charge of 0. Methods can differ by half an eV or more on such a carrier, even on one structure.", "Much of the conduction-band bottom lies on Th, whose 5f levels r²SCAN misplaces, so the defect's levels are less sure than usual.", "HSE06 often makes so wide a gap too narrow, by a few tenths of an eV or, in the widest, by over 2 eV, so levels may lie further from one edge or both than is given, and one just inside the true gap may be missed."]}, "run_times": {"this_property": ["Our DFT code, r²SCAN single point (9 atoms, 96 k-points): 7 s on 4 vCPUs (AMD EPYC).", "Our DFT code, HSE06 single point with band energies (9 atoms, 45 k-points, bands at 3 k-points): 20 s on 16 vCPUs (AMD EPYC).", "Our DFT code, r²SCAN single point with band energies (9 atoms, 200 k-points, bands at 4 k-points): 10 s on 4 vCPUs (AMD EPYC).", "Our DFT code, r²SCAN DFPT Γ-point phonons, permittivity and Born charges with their ground state (9 atoms, 96 k-points, further k-points of its own for the field's response): 19 s on 16 vCPUs (AMD EPYC).", "pydefect, finite-size charge corrections, 19 runs: 2 to 4 s each on 4 vCPUs, summing to 45 s.", "Its runs, timed or not, include those on the perfect crystal, and the semilocal search for the defect's structures."]}}